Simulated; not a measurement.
{"formula": "RhPdZnIn", "space_group": "F-43m", "property": "plasma frequency and Fermi velocity", "method": {"name": "r²SCAN", "program": "The DFT code and BoltzTraP2 26.3.1", "known_error": "In our tests on 28 metals, its plasma frequencies missed the measured ones by 13% in the median and were mostly too high, most of all in the magnets Fe and FeSn, at 1.7 and 2.6 times the measured."}, "notes": ["BoltzTraP2 interpolated the bands from 120 irreducible k-points. The sums over the Fermi surface are at 300 K, without spin–orbit coupling. The plasma frequency is Drude's, unscreened. All electrons are taken to have one mean free path λ, which isn't calculated. Correlations that make electrons heavier are left out."], "structure": {"cell": {"a": 6.255}, "sites": [["Rh", "4a", 0, 0, 0], ["Pd", "4b", 0.5, 0.5, 0.5], ["Zn", "4c", 0.25, 0.25, 0.25], ["In", "4d", 0.75, 0.75, 0.75]], "relaxed_in": "r²SCAN", "starting_structure": "a calculated one from the Alexandria database"}, "values": {"plasma_frequency_eV": 5.9, "rms_fermi_velocity_1e5_m_per_s": 6.0, "resistivity_times_mean_free_path_1e-16_ohm_m2": 10.7}, "ground_state": {"method": "r²SCAN", "program": "dft", "energy_above_hull_meV_per_atom": 36, "magnetic_order": "none"}, "notes_on_the_results": {"notes": ["On their own k-mesh, these sums have 0.57 states per eV and atom at the Fermi level."]}, "run_times": {"this_property": ["r²SCAN single point with band energies, 3 runs (4 atoms, 9×9×9 k-mesh): from 5 s (bands at 56 k-points) to 37 s (bands at 320 k-points) on 4 vCPUs (Intel Xeon), summing to 49 s.", "BoltzTraP2, band interpolation and Boltzmann transport, 2 runs (4 atoms, 3 bands): 7 s (56 irreducible k-points) and 7 s (120 irreducible k-points) on 4 vCPUs (AMD EPYC).", "Together these used 4.2 vCPU-minutes."]}}